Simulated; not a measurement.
{"material": "amorphous Y₂O₃", "defect": "interstitial Ag", "method": "These results are calculated by density functional theory, in the hybrid HSE06 unless a key names another functional. The film is modelled by 6 periodic cells, with no surface, which were chosen from 12 for a low energy and a wide gap. First the learned potential PET-MAD-S 1.6 quenched them from the melt at about 600 K/ps, with springs to keep hot anions from pairing. r²SCAN then aged each by keeping whichever of over 100 local disturbances lowered it, and r²SCAN+rVV10 relaxed it to zero stress. Plain r²SCAN then relaxed its atoms once more. Each site is a random hollow of a cell. The film only relaxes about the defect, and isn't melted or annealed with it, so an impurity that was there during growth may be bonded otherwise. The search can move the defect by a bond or more, and to another place at each charge. Our plane-wave PAW DFT code relaxed each charge at fixed volume and spin, first in r²SCAN (500 eV) from distorted starts and from the neighbouring charges' structures, and then in HSE06 (450 eV) from the best of those, and at some sites also from the bond that two holes make in the cell with nothing added, at the k-point (¼, ¼, ¼), with Γ too for the band edges. Spin–orbit coupling and zero-point motion are left out. Charged cells have Kumagai and Oba's correction, and vertical levels that of Gake et al., both in our own code, with the film's dielectric constants from perturbation theory in r²SCAN, at Γ in one to three of its cells. A carrier that is trapped away from the defect gets a point charge of its own, even in a neutral cell. Where such a neutral has one pair and no spin, the defect's point charge is shifted by the dipole of the ions' moves. With a distant carrier the correction is rough, and can be off by more than the error stated below.", "known_error": "In our tests, mostly on vacancies, H and main-group guests in oxides and nitrides, a site's thermodynamic level in HSE06 moved by 0.05 eV in VASP at the same structures (root mean square), by 0.2 in a cell four times as large, and by 0.2 with 60% more starts, which moved a mean of six sites by 0.1. Most hardly moved, and a few by 1 eV or more. Those starts moved HSE06's vertical levels by 0.4 eV, and formation energies in both HSE06 and r²SCAN by 0.2, apart from two sites in Si₃N₄. Where we compared them, HSE06's gaps of such cells lay from about 1.5 eV under measured ones (SiO₂ and AlN) to about 1 over (Nb₂O₅), so whether a level near an edge is in a real film's gap isn't settled.", "check_against_measurements": "In HSE06, eleven vertical levels in amorphous oxides were 0.9 eV from measured absorption, photoemission and detrapping energies (root mean square), which misses our bar of 0.6, though an absorption also has the attraction that these leave out. The error in a change was 1.2 eV, against 2.1 for predicting none. HSE06's thermodynamic levels in two silicate glasses failed against redox potentials in melts: under 80% of pairs were in order, and changes were worse than predicting none. A melt compensates each charge and these cells don't, and the errors follow the defect's charge, by about 1 eV for each unit.", "definitions": "A level is the Fermi level at which two relaxed charges are equal in energy, whatever barrier lies between them. A vertical level keeps the atoms of its first charge, and has no attraction between electron and hole. Each method's edges are its own highest filled and lowest empty levels of the same cell with nothing added. They can be tail states, and they and the film's own traps can lie on the miscoordinated atoms that a fast quench leaves. U is the level at which a charge gains an electron less that at which it loses one. It is given only at sites where every carrier is on or beside the defect, and the spin on the Ag changes in both steps with no bond between anions made or broken, so its mean needn't be the difference of the mean levels. A carrier counts as spread if under about half of it lies in a sphere of 15 atoms' volume. So small a cell can't hold a shallow, hydrogen-like state. A state with no unpaired electron is spin-restricted. Each method has its own state of each charge, which is the lowest that it found before any correction, except that one with a spread carrier has to be 0.7 eV lower to count, and one with a carrier trapped elsewhere 0.5 eV. Charges that weren't tried can be lower, as the film itself can trap further carriers. A bond is any contact within 0.45 Å of the covalent radii's sum that no third atom bridges at over 80°. But two cations, or two anions, that have two N or O neighbours in common count as bonded only if they share a filled orbital near the gap. Formation energies have the Fermi level at the method's own valence edge, and exchange atoms with fcc Ag. They leave out what the glass itself gained, where undoing the defect shows a gain. If the Ag held all the change, its formal valence would be the charge. An atom's spin or share is that in its Voronoi cell. Where a state lists contacts between the film's cations, two that have an N or O neighbour in common appear only if they share a filled orbital near the gap. A real bond can be missing from that list.", "charges_tried": ["+3", "+2", "+1", "0", "−1"], "site": "6 of 6", "place_angstrom": [10.06, 4.54, 8.97], "the_host_cells_atoms_by_number_of_bonds_in_r2scan": {"O": {"3": 6, "4": 49, "5": 8}, "Y": {"5": 8, "6": 24, "7": 10}}, "structure_before_relaxing_made_from_the_r2scan_host": {"lattice_angstrom": [[11.605, -0.215, 0.183], [-0.215, 11.305, 0.391], [0.176, 0.379, 11.772]], "positions_angstrom": {"O1": [-0.41, 0.93, 12.12], "O2": [6.47, 3.55, 2.12], "O3": [4.42, 1.13, 8.62], "O4": [11.68, 0.71, 3.46], "O5": [8.88, 2.9, -0.3], "O6": [1.23, 11.81, 10.19], "O7": [3.0, 3.74, 3.3], "O8": [2.15, 9.4, 5.01], "O9": [9.16, 2.16, 5.66], "O10": [8.47, 10.74, 4.76], "O11": [7.64, 7.24, 1.96], "O12": [4.98, 7.55, 0.39], "O13": [8.04, 4.28, 8.83], "O14": [4.86, 3.92, 7.53], "O15": [8.66, 6.51, 5.47], "O16": [3.49, 5.86, 12.77], "O17": [0.85, 2.41, 6.83], "O18": [4.83, 4.09, 11.11], "O19": [11.3, 9.47, 8.98], "O20": [5.01, 6.1, 3.46], "O21": [5.11, 1.3, 1.24], "O22": [7.23, 9.46, 10.69], "O23": [4.6, -0.33, 10.94], "O24": [2.34, 4.78, 6.67], "O25": [6.36, 1.34, 4.34], "O26": [8.98, 1.95, 2.37], "O27": [11.36, -3.45, 5.2], "O28": [9.47, 0.13, 8.79], "O29": [1.27, 5.85, 9.19], "O30": [10.18, 9.02, 3.08], "O31": [7.47, 10.83, 1.96], "O32": [4.38, 6.94, 6.11], "O33": [2.37, 1.24, 0.44], "O34": [9.74, 6.92, 9.36], "O35": [5.02, 9.41, 8.68], "O36": [10.98, -0.19, 6.25], "O37": [11.0, 2.53, 9.35], "O38": [3.23, 0.76, 3.18], "O39": [2.44, 7.26, 3.02], "O40": [6.64, 6.77, 8.23], "O41": [6.85, 1.7, 10.5], "O42": [1.17, 6.44, 0.11], "O43": [11.4, 6.46, 3.01], "O44": [8.24, 9.14, 7.31], "O45": [4.02, 2.17, 5.59], "O46": [4.13, 6.34, 9.62], "O47": [10.5, 8.8, 11.59], "O48": [11.62, 3.65, 3.72], "O49": [10.12, 5.8, 12.34], "O50": [1.66, 9.56, 1.69], "O51": [8.98, 4.79, 3.36], "O52": [2.45, 3.23, 9.67], "O53": [2.2, -0.04, 7.03], "O54": [4.93, 9.97, 5.59], "O55": [4.92, 9.47, 2.63], "O56": [7.24, 1.13, 7.72], "O57": [1.97, 8.42, 8.15], "O58": [10.48, 4.89, 6.88], "O59": [6.31, 4.12, 5.04], "O60": [6.84, 8.33, 4.67], "O61": [0.95, 3.95, 12.55], "O62": [1.82, 8.77, -0.97], "O63": [6.85, 6.02, 11.0], "Y64": [6.01, 2.39, 6.48], "Y65": [12.11, 10.28, 11.99], "Y66": [0.63, 9.45, 6.77], "Y67": [9.24, 9.2, 9.6], "Y68": [9.89, -0.1, 2.38], "Y69": [11.25, 1.9, 5.21], "Y70": [2.97, 6.59, 7.81], "Y71": [7.95, 2.93, 3.99], "Y72": [4.27, 2.02, 10.8], "Y73": [4.12, 8.07, 4.18], "Y74": [10.21, 3.65, 1.7], "Y75": [6.04, 11.23, 9.72], "Y76": [6.54, 8.94, 1.12], "Y77": [1.57, 5.32, 2.31], "Y78": [12.02, 4.1, 8.07], "Y79": [7.13, 6.16, 3.88], "Y80": [2.92, 10.37, 9.27], "Y81": [4.12, 4.8, 5.22], "Y82": [8.73, 6.05, 7.61], "Y83": [3.48, 10.9, 1.71], "Y84": [4.79, 2.4, 3.14], "Y85": [0.05, 0.7, 8.11], "Y86": [0.46, 7.74, 9.99], "Y87": [3.21, 11.25, 5.59], "Y88": [0.73, 8.62, 3.51], "Y89": [3.0, 2.51, 7.56], "Y90": [2.8, 7.74, 0.74], "Y91": [7.24, 1.73, 0.84], "Y92": [6.44, 10.56, 4.01], "Y93": [8.85, 5.36, 10.76], "Y94": [1.61, 2.08, 2.36], "Y95": [0.57, 1.98, -0.86], "Y96": [9.12, 8.68, 5.16], "Y97": [5.59, 5.66, 12.82], "Y98": [9.82, 7.26, 1.63], "Y99": [5.84, 4.81, 9.26], "Y100": [2.65, 5.15, 10.88], "Y101": [10.55, 5.49, 4.78], "Y102": [6.04, 8.44, 6.84], "Y103": [8.75, 2.23, 9.43], "Y104": [8.59, 11.41, 6.92], "Y105": [5.78, 7.83, 10.08], "Ag106": [10.06, 4.54, 8.97]}}, "gap_in_hse06_ev": 5.1, "gap_in_r2scan_ev": 4.08, "levels": [{"charges": "+3/+2", "above_valence_edge_in_hse06_ev": 1.2, "below_conduction_edge_in_hse06_ev": 3.9, "above_valence_edge_in_r2scan_ev": 0.07, "notes_on_hse06": ["Here the spin changes on the atoms beside the Ag, and hardly on the Ag itself."]}, {"charges": "+2/+1", "above_valence_edge_in_hse06_ev": 0.74, "below_conduction_edge_in_hse06_ev": 4.36, "above_valence_edge_in_r2scan_ev": 0.03, "notes_on_hse06": ["Here the spin changes on the atoms beside the Ag, and hardly on the Ag itself."]}, {"charges": "+1/0", "above_valence_edge_in_hse06_ev": 3.65, "below_conduction_edge_in_hse06_ev": 1.45, "above_valence_edge_in_r2scan_ev": 2.85}, {"charges": "0/−1", "above_valence_edge_in_hse06_ev": 3.82, "below_conduction_edge_in_hse06_ev": 1.28, "above_valence_edge_in_r2scan_ev": 3.01}, {"charges": "+3/+1", "above_valence_edge_in_hse06_ev": 0.97, "below_conduction_edge_in_hse06_ev": 4.13, "above_valence_edge_in_r2scan_ev": 0.05}], "vertical_levels": [{"from_charge": "+3", "to_charge": "+2", "above_valence_edge_in_hse06_ev": 4.7, "below_conduction_edge_in_hse06_ev": 0.4}, {"from_charge": "+2", "to_charge": "+1", "above_valence_edge_in_hse06_ev": 2.44, "below_conduction_edge_in_hse06_ev": 2.66}, {"from_charge": "+1", "to_charge": "+2", "above_valence_edge_in_hse06_ev": -0.4, "below_conduction_edge_in_hse06_ev": 5.51, "notes_on_hse06": ["Here it lies within the valence band."]}, {"from_charge": "+1", "to_charge": "0", "above_valence_edge_in_hse06_ev": 4.85, "below_conduction_edge_in_hse06_ev": 0.26}, {"from_charge": "0", "to_charge": "+1", "above_valence_edge_in_hse06_ev": 2.47, "below_conduction_edge_in_hse06_ev": 2.63}, {"from_charge": "0", "to_charge": "−1", "above_valence_edge_in_hse06_ev": 4.75, "below_conduction_edge_in_hse06_ev": 0.36}, {"from_charge": "−1", "to_charge": "0", "above_valence_edge_in_hse06_ev": 2.88, "below_conduction_edge_in_hse06_ev": 2.22}], "u_by_charge_in_hse06_ev": {"0": 0.17}, "states_in_hse06": [{"charge": "+3", "unpaired_electrons": 0, "carriers": "on or beside the defect", "lowest_of_the_charges_tried_at_fermi_levels": "below 0.97 eV", "formation_energy_in_r2scan_ev": 0.34, "correction_included_in_hse06_ev": 1.43, "bonds_of_the_added_Ag": "O at 2.12, O at 2.14, O at 2.28 Å", "new_bonds_between_anions": ["O16–O42 at 1.46 Å"], "other_minima": [{"uncorrected_energy_over_this_in_hse06_ev": -0.47, "unpaired_electrons": 0, "carriers": "some trapped elsewhere in the film"}, {"uncorrected_energy_over_this_in_hse06_ev": -0.15, "unpaired_electrons": 0, "carriers": "some trapped elsewhere in the film"}, {"uncorrected_energy_over_this_in_hse06_ev": 0.92, "unpaired_electrons": 2, "carriers": "some trapped elsewhere in the film"}], "unpaired_electrons_tried_in_either_method": [0, 2], "starts": {"HSE06": 4, "r²SCAN": 24}, "largest_force_ev_per_angstrom": 0.017, "relaxed_positions_of_atoms_that_moved_over_0.15_angstrom": {"O3": [4.33, 0.96, 8.8], "O4": [11.61, 0.88, 3.47], "O6": [1.14, 11.67, 10.26], "O11": [7.46, 7.12, 1.89], "O16": [3.46, 5.58, 12.71], "O18": [4.89, 3.9, 10.81], "O19": [11.17, 9.49, 8.81], "O23": [4.39, -0.67, 11.12], "O33": [2.43, 1.38, 0.49], "O41": [6.83, 1.46, 10.56], "O42": [2.26, 6.09, 0.4], "O46": [4.22, 6.26, 9.42], "O47": [10.4, 8.7, 11.52], "O52": [2.3, 3.19, 9.54], "O57": [1.85, 8.48, 8.06], "O62": [1.62, 8.54, -0.92], "Y65": [11.94, 10.19, 12.02], "Y66": [0.62, 9.6, 6.64], "Y67": [9.12, 9.22, 9.51], "Y72": [4.41, 1.85, 10.88], "Y74": [10.22, 3.67, 1.89], "Y77": [1.68, 5.36, 2.51], "Y83": [3.38, 11.01, 1.87], "Y86": [0.31, 7.92, 9.6], "Y90": [2.99, 8.19, 0.75], "Y97": [5.8, 5.87, 12.99], "Y99": [5.93, 4.77, 9.1], "Y100": [3.01, 4.93, 10.6], "Ag106": [11.79, 5.24, 11.24]}}, {"charge": "+2", "unpaired_electrons": 1, "carriers": "on or beside the defect", "formation_energy_in_r2scan_ev": 0.41, "correction_included_in_hse06_ev": 0.84, "bonds_of_the_added_Ag": "O at 2.15, O at 2.19, O at 2.37, O at 2.39 Å", "atoms_with_most_spin": [{"atom": "O42", "spin": 0.61, "from_the_added_atom_angstrom": 2.4, "bonds": "Y at 2.22, Y at 2.35, Ag at 2.39, Y at 2.40, Y at 2.92 Å"}, {"atom": "O16", "spin": 0.33, "from_the_added_atom_angstrom": 3.9, "bonds": "Y at 2.18, Y at 2.20, Y at 2.23, Y at 2.37 Å"}], "other_minima": [{"uncorrected_energy_over_this_in_hse06_ev": 0.06, "unpaired_electrons": 1}], "unpaired_electrons_tried_in_either_method": [1], "starts": {"HSE06": 2, "r²SCAN": 15}, "largest_force_ev_per_angstrom": 0.018, "relaxed_positions_of_atoms_that_moved_over_0.15_angstrom": {"O42": [1.4, 6.24, 0.28], "Y74": [10.18, 3.63, 1.86], "Y86": [0.42, 7.93, 9.71], "Y100": [2.88, 5.08, 10.75], "Ag106": [11.59, 5.05, 11.07]}}, {"charge": "+1", "unpaired_electrons": 0, "carriers": "on or beside the defect", "lowest_of_the_charges_tried_at_fermi_levels": "above 0.97 eV and below 3.65 eV", "formation_energy_in_r2scan_ev": 0.43, "correction_included_in_hse06_ev": 0.33, "bonds_of_the_added_Ag": "O at 2.21, O at 2.26, O at 2.34, O at 2.38 Å", "unpaired_electrons_tried_in_either_method": [0, 2], "starts": {"HSE06": 1, "r²SCAN": 13}, "largest_force_ev_per_angstrom": 0.047, "relaxed_positions_of_atoms_that_moved_over_0.15_angstrom": {"O49": [9.99, 5.76, 12.43], "Y74": [10.16, 3.63, 1.87], "Y86": [0.53, 7.9, 9.86], "Y93": [8.68, 5.38, 10.8], "Y100": [2.82, 5.15, 10.8], "Ag106": [11.53, 5.0, 11.04]}}, {"charge": "0", "unpaired_electrons": 1, "carriers": "on or beside the defect", "lowest_of_the_charges_tried_at_fermi_levels": "above 3.65 eV and below 3.82 eV", "formation_energy_in_r2scan_ev": 3.28, "bonds_of_the_added_Ag": "O at 2.29, O at 2.31, O at 2.40, O at 2.55, Y at 2.83, Y at 2.96 Å", "atoms_with_most_spin": [{"atom": "Ag106", "spin": 0.38}], "unpaired_electrons_tried_in_either_method": [1], "starts": {"HSE06": 1, "r²SCAN": 10}, "largest_force_ev_per_angstrom": 0.032, "relaxed_positions_of_atoms_that_moved_over_0.15_angstrom": {"O5": [8.72, 2.86, -0.34], "O29": [1.38, 5.99, 9.07], "O34": [9.61, 6.97, 9.44], "O49": [9.85, 5.77, 12.56], "O51": [8.95, 4.73, 3.54], "O61": [0.91, 3.89, 12.74], "Y74": [10.18, 3.66, 1.95], "Y86": [0.54, 7.89, 9.85], "Y100": [2.79, 5.17, 10.75], "Ag106": [11.52, 4.99, 11.17]}}, {"charge": "−1", "unpaired_electrons": 0, "carriers": "on or beside the defect", "lowest_of_the_charges_tried_at_fermi_levels": "above 3.82 eV", "formation_energy_in_r2scan_ev": 6.29, "correction_included_in_hse06_ev": -0.13, "bonds_of_the_added_Ag": "O at 2.35, O at 2.44, O at 2.47, Y at 2.76, Y at 2.86, Y at 2.90, Y at 2.99, Y at 3.06 Å", "unpaired_electrons_tried_in_either_method": [0], "starts": {"HSE06": 1, "r²SCAN": 15}, "largest_force_ev_per_angstrom": 0.029, "relaxed_positions_of_atoms_that_moved_over_0.15_angstrom": {"O5": [8.64, 2.82, -0.37], "O11": [7.75, 7.38, 2.07], "O29": [1.45, 6.05, 9.0], "O34": [9.54, 7.01, 9.44], "O37": [10.93, 2.31, 9.32], "O48": [11.61, 3.74, 3.92], "O49": [9.71, 5.77, 12.65], "O51": [8.96, 4.72, 3.6], "O57": [2.04, 8.55, 8.07], "O58": [10.52, 4.96, 7.0], "O61": [0.95, 3.89, 12.85], "Y70": [3.03, 6.69, 7.71], "Y74": [10.21, 3.71, 1.99], "Y78": [11.96, 4.13, 8.31], "Y86": [0.53, 7.86, 9.86], "Y100": [2.74, 5.18, 10.74], "Ag106": [11.49, 4.97, 11.21]}}]}